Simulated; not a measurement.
{"series": "recombinative desorption, as the reaction changes (crystal: Si; face: (001)-2×1; cover of the other sites: H; site: two neighbouring top atoms that aren't dimerised; site's atoms: Si and Ge)", "what_changes": "the reaction", "about": "These values are gathered from the members' own records, and the series may have further members that aren't given here. A pair of members is compared in the methods that have both. The methods disagree on it if two put it in opposite orders, each by more than any stated margin, and it's otherwise too close to tell if one is within that margin. Signs are counted likewise. A percentage is null where the mean size is within the margin. Agreement between methods doesn't show that they're right.", "quantities": [{"quantity": "the barrier from the lowest earlier minimum on the surface to the saddle, in eV", "methods_and_checks": ["Plane-wave PAW DFT on slabs in the DFT code, with no zero-point terms. A learned potential proposed the structures, r²SCAN+rVV10 converged them, and any other method is a single point on those. This sort of step missed our check against measurements. Against 6 measured barriers to the desorption of H₂ from Si, Ge and diamond, and of HCl and HBr from Ge, with zero-point terms added and the lowest of our mechanisms for each, r²SCAN+rVV10 was off by 0.33 eV on average (15% of their mean size), and too high in 4. On the same structures the error was 0.34 eV (15%) in HSE06-D3(BJ), 0.43 eV (19%) in rev-vdW-DF2, 0.49 eV (21%) in RPBE. Of 8 differences over 0.3 eV between those cases, r²SCAN+rVV10 had the right sign in 8, and was off by 0.63 eV (39%) on average. Most of the references rest on desorption peaks with an assumed prefactor, and are uncertain by about 15%. The largest misses, on diamond, are each for one mechanism. RPBE has no dispersion term, so can put a state that dispersion binds, as it does a large adsorbed molecule, far too high. The methods' agreement is therefore also counted without it. A value “on a cluster” is a hybrid's on the slab, corrected to the named method on a cluster that is cut from it, and so isn't independent of that hybrid's."], "members": [{"member": "Cl* + H* → HCl(g), with one atom from each of two neighbouring top atoms that aren't dimerised (SiH–Cl and GeH–H)", "r²SCAN+rVV10": 1.99, "CCSD(T) on a cluster": 2.26, "HSE06-D3(BJ)": 2.06, "rev-vdW-DF2": 1.82, "RPBE": 1.86, "ωB97M-V": 2.25}, {"member": "H* + H* → H₂(g), with one atom from each of two neighbouring top atoms that aren't dimerised (SiH–H and GeH–H)", "r²SCAN+rVV10": 2.39, "CCSD(T) on a cluster": 2.65, "HSE06-D3(BJ)": 2.37, "rev-vdW-DF2": 2.23, "RPBE": 2.22, "ωB97M-V": 2.62}], "agreement": {"margin": 0.03, "all methods but CCSD(T) on a cluster and RPBE": {"on_each_member's_sign": {"agree": 2, "disagree": 0}, "on_each_pair's_order": {"agree": 1, "disagree": 0}}, "all methods": {"on_each_member's_sign": {"agree": 2, "disagree": 0}, "on_each_pair's_order": {"agree": 1, "disagree": 0}}, "HSE06-D3(BJ) against r²SCAN+rVV10": {"on_each_member's_sign": {"agree": 2, "disagree": 0}, "on_each_pair's_order": {"agree": 1, "disagree": 0}, "mean_difference": 0.025, "mean_absolute_difference_as_percent_of_the_mean_size": 2.1, "mean_absolute_difference_in_changes_between_members_as_percent_of_their_mean_size": 22.5}, "rev-vdW-DF2 against r²SCAN+rVV10": {"on_each_member's_sign": {"agree": 2, "disagree": 0}, "on_each_pair's_order": {"agree": 1, "disagree": 0}, "mean_difference": -0.165, "mean_absolute_difference_as_percent_of_the_mean_size": 7.5, "mean_absolute_difference_in_changes_between_members_as_percent_of_their_mean_size": 2.5}, "ωB97M-V against r²SCAN+rVV10": {"on_each_member's_sign": {"agree": 2, "disagree": 0}, "on_each_pair's_order": {"agree": 1, "disagree": 0}, "mean_difference": 0.245, "mean_absolute_difference_as_percent_of_the_mean_size": 11.2, "mean_absolute_difference_in_changes_between_members_as_percent_of_their_mean_size": 7.5}, "CCSD(T) on a cluster against r²SCAN+rVV10": {"on_each_member's_sign": {"agree": 2, "disagree": 0}, "on_each_pair's_order": {"agree": 1, "disagree": 0}, "mean_difference": 0.265, "mean_absolute_difference_as_percent_of_the_mean_size": 12.1, "mean_absolute_difference_in_changes_between_members_as_percent_of_their_mean_size": 2.5}, "RPBE against r²SCAN+rVV10": {"on_each_member's_sign": {"agree": 2, "disagree": 0}, "on_each_pair's_order": {"agree": 1, "disagree": 0}, "mean_difference": -0.15, "mean_absolute_difference_as_percent_of_the_mean_size": 6.8, "mean_absolute_difference_in_changes_between_members_as_percent_of_their_mean_size": 10.0}}}, {"quantity": "the largest rise on the whole way from the reactants to the products, any desorption included, in eV", "methods_and_checks": ["Plane-wave PAW DFT on slabs in the DFT code, with no zero-point terms. A learned potential proposed the structures, r²SCAN+rVV10 converged them, and any other method is a single point on those. This sort of step missed our check against measurements. Against 6 measured barriers to the desorption of H₂ from Si, Ge and diamond, and of HCl and HBr from Ge, with zero-point terms added and the lowest of our mechanisms for each, r²SCAN+rVV10 was off by 0.33 eV on average (15% of their mean size), and too high in 4. On the same structures the error was 0.34 eV (15%) in HSE06-D3(BJ), 0.43 eV (19%) in rev-vdW-DF2, 0.49 eV (21%) in RPBE. Of 8 differences over 0.3 eV between those cases, r²SCAN+rVV10 had the right sign in 8, and was off by 0.63 eV (39%) on average. Most of the references rest on desorption peaks with an assumed prefactor, and are uncertain by about 15%. The largest misses, on diamond, are each for one mechanism. RPBE has no dispersion term, so can put a state that dispersion binds, as it does a large adsorbed molecule, far too high. The methods' agreement is therefore also counted without it. A value “on a cluster” is a hybrid's on the slab, corrected to the named method on a cluster that is cut from it, and so isn't independent of that hybrid's."], "members": [{"member": "Cl* + H* → HCl(g), with one atom from each of two neighbouring top atoms that aren't dimerised (SiH–Cl and GeH–H)", "r²SCAN+rVV10": 1.99, "CCSD(T) on a cluster": 2.26, "HSE06-D3(BJ)": 2.06, "rev-vdW-DF2": 1.82, "RPBE": 1.86, "ωB97M-V": 2.25}, {"member": "H* + H* → H₂(g), with one atom from each of two neighbouring top atoms that aren't dimerised (SiH–H and GeH–H)", "r²SCAN+rVV10": 2.39, "CCSD(T) on a cluster": 2.65, "HSE06-D3(BJ)": 2.37, "rev-vdW-DF2": 2.23, "RPBE": 2.22, "ωB97M-V": 2.62}], "agreement": {"margin": 0.03, "all methods but CCSD(T) on a cluster and RPBE": {"on_each_member's_sign": {"agree": 2, "disagree": 0}, "on_each_pair's_order": {"agree": 1, "disagree": 0}}, "all methods": {"on_each_member's_sign": {"agree": 2, "disagree": 0}, "on_each_pair's_order": {"agree": 1, "disagree": 0}}, "HSE06-D3(BJ) against r²SCAN+rVV10": {"on_each_member's_sign": {"agree": 2, "disagree": 0}, "on_each_pair's_order": {"agree": 1, "disagree": 0}, "mean_difference": 0.025, "mean_absolute_difference_as_percent_of_the_mean_size": 2.1, "mean_absolute_difference_in_changes_between_members_as_percent_of_their_mean_size": 22.5}, "rev-vdW-DF2 against r²SCAN+rVV10": {"on_each_member's_sign": {"agree": 2, "disagree": 0}, "on_each_pair's_order": {"agree": 1, "disagree": 0}, "mean_difference": -0.165, "mean_absolute_difference_as_percent_of_the_mean_size": 7.5, "mean_absolute_difference_in_changes_between_members_as_percent_of_their_mean_size": 2.5}, "ωB97M-V against r²SCAN+rVV10": {"on_each_member's_sign": {"agree": 2, "disagree": 0}, "on_each_pair's_order": {"agree": 1, "disagree": 0}, "mean_difference": 0.245, "mean_absolute_difference_as_percent_of_the_mean_size": 11.2, "mean_absolute_difference_in_changes_between_members_as_percent_of_their_mean_size": 7.5}, "CCSD(T) on a cluster against r²SCAN+rVV10": {"on_each_member's_sign": {"agree": 2, "disagree": 0}, "on_each_pair's_order": {"agree": 1, "disagree": 0}, "mean_difference": 0.265, "mean_absolute_difference_as_percent_of_the_mean_size": 12.1, "mean_absolute_difference_in_changes_between_members_as_percent_of_their_mean_size": 2.5}, "RPBE against r²SCAN+rVV10": {"on_each_member's_sign": {"agree": 2, "disagree": 0}, "on_each_pair's_order": {"agree": 1, "disagree": 0}, "mean_difference": -0.15, "mean_absolute_difference_as_percent_of_the_mean_size": 6.8, "mean_absolute_difference_in_changes_between_members_as_percent_of_their_mean_size": 10.0}}}, {"quantity": "the reaction energy, in eV", "methods_and_checks": ["Plane-wave PAW DFT on slabs in the DFT code, with no zero-point terms. A learned potential proposed the structures, r²SCAN+rVV10 converged them, and any other method is a single point on those. This sort of step missed our check against measurements. Against 6 measured barriers to the desorption of H₂ from Si, Ge and diamond, and of HCl and HBr from Ge, with zero-point terms added and the lowest of our mechanisms for each, r²SCAN+rVV10 was off by 0.33 eV on average (15% of their mean size), and too high in 4. On the same structures the error was 0.34 eV (15%) in HSE06-D3(BJ), 0.43 eV (19%) in rev-vdW-DF2, 0.49 eV (21%) in RPBE. Of 8 differences over 0.3 eV between those cases, r²SCAN+rVV10 had the right sign in 8, and was off by 0.63 eV (39%) on average. Most of the references rest on desorption peaks with an assumed prefactor, and are uncertain by about 15%. The largest misses, on diamond, are each for one mechanism. RPBE has no dispersion term, so can put a state that dispersion binds, as it does a large adsorbed molecule, far too high. The methods' agreement is therefore also counted without it. A value “on a cluster” is a hybrid's on the slab, corrected to the named method on a cluster that is cut from it, and so isn't independent of that hybrid's."], "members": [{"member": "Cl* + H* → HCl(g), with one atom from each of two neighbouring top atoms that aren't dimerised (SiH–Cl and GeH–H)", "r²SCAN+rVV10": 0.79, "CCSD(T) on a cluster": 0.78, "HSE06-D3(BJ)": 0.79, "rev-vdW-DF2": 0.73, "RPBE": 0.28, "ωB97M-V": 0.85}, {"member": "H* + H* → H₂(g), with one atom from each of two neighbouring top atoms that aren't dimerised (SiH–H and GeH–H)", "r²SCAN+rVV10": 0.06, "CCSD(T) on a cluster": 0.12, "HSE06-D3(BJ)": 0.09, "rev-vdW-DF2": 0.01, "RPBE": -0.23, "ωB97M-V": 0.17}], "agreement": {"margin": 0.03, "all methods but CCSD(T) on a cluster and RPBE": {"on_each_member's_sign": {"agree": 1, "disagree": 0, "too_close_to_tell": 1}, "on_each_pair's_order": {"agree": 1, "disagree": 0}}, "all methods": {"on_each_member's_sign": {"agree": 1, "disagree": 1}, "on_each_pair's_order": {"agree": 1, "disagree": 0}}, "HSE06-D3(BJ) against r²SCAN+rVV10": {"on_each_member's_sign": {"agree": 2, "disagree": 0}, "on_each_pair's_order": {"agree": 1, "disagree": 0}, "mean_difference": 0.015, "mean_absolute_difference_as_percent_of_the_mean_size": 3.5, "mean_absolute_difference_in_changes_between_members_as_percent_of_their_mean_size": 4.1}, "rev-vdW-DF2 against r²SCAN+rVV10": {"on_each_member's_sign": {"agree": 1, "disagree": 0, "too_close_to_tell": 1}, "on_each_pair's_order": {"agree": 1, "disagree": 0}, "mean_difference": -0.055, "mean_absolute_difference_as_percent_of_the_mean_size": 12.9, "mean_absolute_difference_in_changes_between_members_as_percent_of_their_mean_size": 1.4}, "ωB97M-V against r²SCAN+rVV10": {"on_each_member's_sign": {"agree": 2, "disagree": 0}, "on_each_pair's_order": {"agree": 1, "disagree": 0}, "mean_difference": 0.085, "mean_absolute_difference_as_percent_of_the_mean_size": 20.0, "mean_absolute_difference_in_changes_between_members_as_percent_of_their_mean_size": 6.8}, "CCSD(T) on a cluster against r²SCAN+rVV10": {"on_each_member's_sign": {"agree": 2, "disagree": 0}, "on_each_pair's_order": {"agree": 1, "disagree": 0}, "mean_difference": 0.025, "mean_absolute_difference_as_percent_of_the_mean_size": 8.2, "mean_absolute_difference_in_changes_between_members_as_percent_of_their_mean_size": 9.6}, "RPBE against r²SCAN+rVV10": {"on_each_member's_sign": {"agree": 1, "disagree": 1}, "on_each_pair's_order": {"agree": 1, "disagree": 0}, "mean_difference": -0.4, "mean_absolute_difference_as_percent_of_the_mean_size": 94.1, "mean_absolute_difference_in_changes_between_members_as_percent_of_their_mean_size": 30.1}}}]}